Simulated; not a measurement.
{"formula": "Sr2Mg3Zn", "space_group": "R-3m", "property": "optical response and colour of a metal", "method": {"name": "r²SCAN", "program": "dft", "known_error": "In our tests on 21 metals, its reflectance near 633 nm missed the measured one by 4 percentage points in the median, but by 19 to 28 in copper, TiN and AuAl₂, and in an earlier test by 38 in VN."}, "notes": ["The spectrum is that of independent particles, without local fields or spin–orbit coupling. The free electrons' damping isn't calculated, but taken as 0.1 eV. The transitions between bands are smeared by 0.1 eV, and their lifetimes, which would smooth peaks and dips, are left out.", "A reflectance is a flat surface's at normal incidence, and the colour is that of its mirror reflection in daylight. They and ε are means over polarisations. The film is free-standing and has that mean ε, and the sunlight is AM1.5G. The sphere is far smaller than the wavelength, and a value for a range is a mean over photon energy.", "The lowest plasmon is taken as the first energy at which ε₁ rises through zero with an ε₂ under 2, or under 5 if that zero is sharp. The strongest peak of energy loss can lie far higher. Over 8 eV ε₁ often grazes zero, so the plasmon can be many eV wide, and another zero could have counted. Its energy hasn't been tested against measurement."], "structure": {"cell": {"a": 6.259, "c": 15.341}, "sites": [["Sr", "6c", 0, 0, 0.3735], ["Mg", "9d", 0.5, 0, 0.5], ["Zn", "3a", 0, 0, 0]], "relaxed_in": "r²SCAN", "starting_structure": "a calculated one from the Alexandria database"}, "values": {"unscreened_plasma_energy_of_free_electrons_eV": 4.52, "polarisation_of_plasmon_and_onset": "none, as they are those of the mean ε", "lowest_plasmon_eV": 9.93, "interband_onset_eV": null, "reflectance_percent": {"450 nm": 55, "550 nm": 75, "633 nm": 80, "650 nm": 80}, "permittivity_at_633_nm": {"ε1": -13, "ε2": 6.8}, "interband_ε2": {"0.5 eV": 73, "0.75 eV": 55, "1 eV": 34, "1.25 eV": 21, "1.5 eV": 15, "2 eV": 6.2, "3 eV": 5.6, "5 eV": 2.3}, "plasmonic_quality_−ε1/ε2_at_633_nm": 2.0, "colour_CIELAB": {"L*": 89, "a*": -3, "b*": 16, "C*": 16}, "sunlight_absorbed_by_an_opaque_piece_percent": 25, "daylight_through_a_10_nm_film_percent": 48, "width_of_hyperbolic_range_eV": 0.0, "absorption_of_a_small_sphere_in_water_um2_per_um3": {"400 to 700 nm": 37, "700 to 1350 nm": 3.4}, "mean_interband_ε2_from_800_to_2500_nm": 37}, "ground_state": {"method": "r²SCAN", "program": "dft", "energy_above_hull_meV_per_atom": 41, "magnetic_order": "none"}, "notes_on_the_results": {"notes": ["The free electrons' plasma energy is 4.52 eV (4.5 across c and 4.6 along c). With the transitions between bands, the lowest plasmon lies at 9.93 eV, where the mean ε₁ rises through zero and ε₂, with the free electrons' part, is 0.27.", "Up to 8 eV, the mean ε₂ of the transitions between bands has local peaks of 6.3 at 3.4 eV and 1.0 at 7.2 eV. It is already over 1 at 0.3 eV, the lowest energy that is looked at, so no onset is given. A clear window, in which it stays under 1 just above the plasmon, is looked for only where the plasmon lies under 5 eV.", "The absorption of a small sphere of it in water has no strong, clear peak between 0.5 and 5 eV, but rises to 187 μm² per μm³ by 5 eV. The sphere's plasmon needs ε₁ near −3.5 and a small ε₂."]}, "run_times": {"this_property": ["r²SCAN single point with independent-particle optics (6 atoms, 7×7×7 k-mesh, 93 bands, k·p interpolation between the k-points): 45 s on 4 vCPUs (AMD EPYC)."]}}